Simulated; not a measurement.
{"formula": "NaBH4", "space_group": "P4_2/nmc", "property": "Seebeck coefficient against doping and temperature", "of": {"carriers": "electrons"}, "method": {"name": "Boltzmann equation at a constant relaxation time, on HSE06's bands with spin–orbit coupling, as our own script fitted them to its levels and r²SCAN's", "program": "The DFT code and BoltzTraP2 26.3.1", "known_error": "In our only tests with gaps over 1 eV in r²SCAN, on three oxides and TiCoSb, whose gaps reach 2.2 eV, it fell short of all 14 measured coefficients, typically by a third."}, "notes": ["BoltzTraP2 interpolated the bands from 195 k-points that symmetry leaves distinct, and misses further points near the edges by about 1 meV.", "Each mass is that of one parabolic band with as many electrons and the same conductivity or Seebeck coefficient.", "The values without an axis are for grains of all orientations side by side.", "While one sign of carrier conducts, the coefficient depends on how the relaxation time changes with energy, and not on its length. The second set of values has scattering in proportion to the density of states, which in doped crystals missed measurements by more, nearly always falling short, and sometimes had the wrong sign.", "Doping only moves the Fermi level in the static crystal's bands, which is crude at 10²¹ per cm³. Phonon drag and polarons are left out, and whether the crystal can be so doped or so heated isn't calculated.", "The remaining notes are on the crystal's structure and ground state.", "The gap in r²SCAN is typically 20 to 30% too narrow, by our tests."], "caution": "Some of these results are doubtful; see the notes after them.", "values": {"net_doping_per_cm3": [1e+18, 1e+19, 1e+20, 1e+21], "seebeck_coefficient_microvolt_per_K": {"300 K": [-486, -292, -134, -56], "600 K": [-620, -423, -242, -108], "900 K": [-700, -503, -312, -151]}, "seebeck_coefficient_with_scattering_by_density_of_states_microvolt_per_K": {"300 K": [-422, -230, -64, -32], "600 K": [-519, -323, -140, -51], "900 K": [-590, -393, -205, -76]}, "seebeck_coefficient_by_axis_microvolt_per_K": {"a": {"300 K": [-485, -291, -132, -54], "600 K": [-614, -418, -236, -106], "900 K": [-695, -497, -307, -149]}, "c": {"300 K": [-489, -296, -144, -62], "600 K": [-638, -442, -261, -114], "900 K": [-717, -519, -327, -156]}}, "conductivity_over_relaxation_time_1e18_per_ohm_m_s": {"300 K": [0.051, 0.5, 4.8, 41], "600 K": [0.047, 0.46, 4.5, 40], "900 K": [0.043, 0.43, 4.2, 39]}, "conductivity_over_relaxation_time_by_axis_1e18_per_ohm_m_s": {"a": {"300 K": [0.06, 0.6, 5.7, 44], "600 K": [0.054, 0.53, 5.2, 43], "900 K": [0.048, 0.48, 4.7, 42]}, "c": {"300 K": [0.032, 0.32, 3.1, 35], "600 K": [0.033, 0.33, 3.3, 34], "900 K": [0.033, 0.33, 3.3, 32]}}, "fermi_level_above_the_conduction_band_bottom_eV": {"300 K": [-0.08, -0.02, 0.08, 0.25], "600 K": [-0.22, -0.1, 0.03, 0.23], "900 K": [-0.4, -0.22, -0.04, 0.21]}, "conductivity_mass_in_electron_masses": {"300 K": [0.56, 0.56, 0.58, 0.68], "600 K": [0.6, 0.61, 0.62, 0.7], "900 K": [0.66, 0.66, 0.67, 0.73]}, "seebeck_mass_in_electron_masses": {"300 K": [0.94, 0.96, 1.1, 1.9], "600 K": [1.3, 1.3, 1.5, 2.0], "900 K": [1.7, 1.7, 1.7, 2.1]}, "highest_power_factor_over_relaxation_time_1e10_W_per_m_K2_s": {"300 K": 15, "600 K": 47, "900 K": 88}, "doping_at_that_power_factor_per_cm3": {"300 K": 5e+20, "600 K": 1e+21, "900 K": 1e+21}, "seebeck_coefficient_at_that_power_factor_microvolt_per_K": {"300 K": -83, "600 K": -108, "900 K": -151}, "with_a_coefficient_of_at_least_100_microvolt_per_K": {"highest_power_factor_over_relaxation_time_1e10_W_per_m_K2_s": {"300 K": 13}, "doping_at_that_power_factor_per_cm3": {"300 K": 3e+20}, "seebeck_coefficient_at_that_power_factor_microvolt_per_K": {"300 K": -100}}, "gap_of_these_bands_eV": 7.62}, "structure": {"origin_choice": 2, "cell": {"a": 4.294, "c": 5.802}, "sites": [["Na", "2a", 0.75, 0.25, 0.75], ["B", "2b", 0.75, 0.25, 0.25], ["H", "8g", 0.25, 0.5175, 0.6295]], "relaxed_in": "r²SCAN", "starting_structure": "a calculated one from the Materials Project"}, "ground_state": {"method": "r²SCAN", "program": "dft", "energy_above_hull_meV_per_atom": 0, "magnetic_order": "none"}, "notes_on_the_results": {"notes": ["The bands are r²SCAN's, corrected by a fit to HSE06's own levels at 60 k-points. Near the edges the fit misses a point that is left out of it by about 1 meV, on average.", "The bands have a gap of 7.62 eV, against a gap of 6.84 eV in r²SCAN with spin–orbit coupling.", "Within 0.3 eV of their bottom, the conduction bands have minima at a point near k = (0, 0, 0.24) (2 valleys) and at a point near k = (0.4, 0.4, 0) (4 valleys, 0.13 eV higher). Here k is in the reciprocal axes of the conventional cell. Valleys with a barrier of under 15 meV between them count as one.", "The highest power factor is sought among the dopings of 10¹⁷ to 10²¹ per cm³ that give the coefficient the carriers' own sign, and leave the Fermi level within 0.5 eV of the gap. At 600 and 900 K it is still rising at one of those limits. At 300 K its coefficient is under 100 μV/K in size, so the carriers' own conduction of heat would leave a poor thermoelectric."]}, "run_times": {"this_property": ["r²SCAN+SOC single point with band energies, 3 runs (12 atoms, 96 k-points): from 6 s (bands at 48 k-points) to 8 s (bands at 122 k-points) on 16 vCPUs (AMD EPYC), summing to 21 s.", "r²SCAN+SOC single point with band energies, 3 runs (12 atoms, 96 k-points): from 6 s (bands at 12 k-points) to 7 s (bands at 5 k-points) on 4 vCPUs (AMD EPYC), summing to 19 s.", "Gaussian-process model of a hybrid's correction to the bands, 3 runs: 1 s each on 4 vCPUs (Intel Xeon), summing to 3 s.", "HSE06+SOC single point with band energies, 2 runs (12 atoms, 54 k-points, light settings): 22 s (bands at 20 k-points) and 24 s (bands at 28 k-points) on 16 vCPUs (AMD EPYC).", "BoltzTraP2, band interpolation and Boltzmann transport (12 atoms, 9 bands, 195 irreducible k-points): 5 s on 4 vCPUs (Intel Xeon).", "BoltzTraP2, band interpolation and search for valleys (12 atoms, 9 bands, 195 irreducible k-points): 2 s on 4 vCPUs (Intel Xeon).", "Together these used 20 vCPU-minutes."]}}